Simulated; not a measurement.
{"formula": "C2H10CeCl3O3", "space_group": "P-1", "property": "orbital make-up of the electronic states", "method": {"name": "r²SCAN+rVV10, with Löwdin's projections of the states", "program": "our DFT code", "known_error": "In our tests on 61 crystals, our DFT code and VASP agreed within 0.05 eV on a centre and 1 point on a share nine times in ten, but another choice of orbitals often changes a share by 10 to 60% of itself, and typically moves a centre by 0.1 eV, or by 0.3 for an early metal's d and 0.7 for a metal's p."}, "notes": ["Our DFT code projects the states on free atoms' orbitals, made orthogonal by Löwdin's method, and our own script averages over energy, so counts and shares are approximate.", "A shell's centre is the mean energy of the middle 80% of its filled states, over all its element's atoms, and its marks are the means around their 10% and 90% points. Its count includes its share of the bonds, so a formally empty shell has one too.", "What a shell has below the lowest energy that is counted, as in the 2s bands of N, O and F, is left out, so its count can be short.", "Energies are from the valence-band top, and states are counted down to −12 eV. A shell may have gaps between its marks, so its centre is a mean and needn't be a level. Weight in a distant band can pull a mark far out, and the centre too.", "The shares of the highest filled and the lowest empty state are means over any states that are degenerate with them. Those within 0.3 eV can differ, since a flatter band nearby can outweigh that state.", "Most metals' empty p shells aren't projected on, so their neighbours' counts and shares take in part of that weight.", "The d shell of Ce is wide enough to take in part of the neighbours' states, so its weight in the filled states can be too high.", "These states are calculated without spin–orbit coupling, which would split Ce 4f.", "The remaining notes are on the crystal's structure and ground state.", "r²SCAN leaves the 4f electron of trivalent Ce at the Fermi level, which can make an insulator a metal. A partly filled 4f shell has several states in r²SCAN, and a calculation can end in one that is up to 0.1 eV per atom above the lowest.", "r²SCAN+rVV10 can choose the wrong magnetic order, or give one to a crystal that really has none."], "caution": "The crystal's structure or ground state is in some doubt; see the notes after the results.", "values": {"filled_shells": {"Ce 5d": {"electrons_per_atom": 1.2, "centre_eV": -4.7, "lower_mark_eV": -7.4, "upper_mark_eV": -3.4}, "Ce 4f": {"electrons_per_atom": 1.2, "centre_eV": -0.3, "lower_mark_eV": -3.5, "upper_mark_eV": 0.0}, "H 1s": {"electrons_per_atom": 0.5, "centre_eV": -6.85, "lower_mark_eV": -9.7, "upper_mark_eV": -3.6}, "C 2p": {"electrons_per_atom": 3.0, "centre_eV": -6.86, "lower_mark_eV": -9.1, "upper_mark_eV": -4.2}, "O 2p": {"electrons_per_atom": 4.6, "centre_eV": -6.2, "lower_mark_eV": -9.6, "upper_mark_eV": -3.2}, "Cl 3p": {"electrons_per_atom": 5.5, "centre_eV": -3.63, "lower_mark_eV": -4.6, "upper_mark_eV": -2.9}}, "shares_within_0.3_eV_of_the_valence_band_top_percent": {"Ce 4f": 98, "Cl 3p": 1}, "shares_within_0.3_eV_of_the_conduction_band_bottom_percent": {"Ce 4f": 97, "Cl 3p": 1, "Ce 5d": 1}, "shares_of_the_highest_filled_state_percent": {"Ce 4f": 98, "Cl 3p": 2}, "shares_of_the_lowest_empty_state_percent": {"Ce 4f": 98, "Cl 3p": 1, "Ce 5d": 1}, "other_spins_edge_below_the_valence_band_top_eV": 2.68, "other_spins_edge_above_the_conduction_band_bottom_eV": 0.87, "top_and_bottom_have_opposite_spins": false}, "structure": {"cell": {"a": 6.718, "b": 8.518, "c": 8.918, "alpha": 106.4, "beta": 109.27, "gamma": 99.84}, "sites": [["Ce", "2i", 0.0123, 0.2873, 0.1063], ["H", "2i", 0.0556, 0.9793, 0.3446], ["H", "2i", 0.1212, 0.8195, 0.5678], ["H", "2i", 0.2934, 0.5997, 0.7276], ["H", "2i", 0.2857, 0.6904, 0.5139], ["H", "2i", 0.2585, 0.1134, 0.5519], ["H", "2i", 0.3328, 0.3144, 0.4526], ["H", "2i", 0.3388, 0.0133, 0.3848], ["H", "2i", 0.4058, 0.8762, 0.7061], ["H", "2i", 0.4051, 0.6907, 0.1558], ["H", "2i", 0.4952, 0.8233, 0.0843], ["C", "2i", 0.2178, 0.0724, 0.415], ["C", "2i", 0.2573, 0.7709, 0.6192], ["O", "2i", 0.1929, 0.6698, 0.7092], ["O", "2i", 0.2122, 0.2168, 0.3629], ["O", "2i", 0.37, 0.7777, 0.1079], ["Cl", "2i", 0.0657, 0.384, 0.838], ["Cl", "2i", 0.2358, 0.0593, 0.9715], ["Cl", "2i", 0.4491, 0.5153, 0.2868]], "relaxed_in": "r²SCAN+rVV10", "starting_structure": "a measured one from the Crystallography Open Database"}, "ground_state": {"method": "r²SCAN+rVV10", "program": "our DFT code", "energy_above_hull_meV_per_atom": 81, "magnetic_order": "ferromagnetic", "kind_of_order_is_decided_in_this_method": false}, "notes_on_the_results": {"notes": ["The remaining notes are on the crystal's structure and ground state.", "The magnetic order is undecided, since the lowest states are too close to rank with confidence.", "Beside the open 4f shell of trivalent Ce, the gap in r²SCAN+rVV10 usually opens at the 4f levels, and one of this size was typically a third of HSE06's in our tests."]}, "run_times": {"this_property": ["Our DFT code, r²SCAN+rVV10 single point with density of states (38 atoms, 4×4×4 k-mesh, 441-point k-mesh for the density of states, spin-polarised): 3.9 min on 16 vCPUs (AMD EPYC)."]}}